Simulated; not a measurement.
{"reaction": "[MoO₂(O₂)(H₂O)₂] + H₂O₂ ⇌ [MoO(O₂)₂(H₂O)₂] + H₂O", "what": "Exchange of hydroxide, oxide or water for H₂O₂, to give Mo(VI) with 2 × peroxide, at a net charge of 0", "ligand": {"name": "peroxide", "as_a_neutral_molecule": "H₂O₂", "SMILES_without_its_movable_protons,_and_with_its_donors_numbered": "[O-:1][O-:2]"}, "about": "An equilibrium in water at 25 °C and infinite dilution, of the sort that decides what wet etches, cleans and polishes dissolve and keep in solution. A complex here has one central atom, and is given in its lowest form found, with whatever number of bound waters that has. Ions and ligands are crossed to fill series, so many of these species would really precipitate, polymerise or react further, or form too slowly to be seen, and none of that is considered.", "series": ["Exchange of hydroxide, oxide or water for H₂O₂, to give M(VI) with 2 × peroxide, at a net charge of 0", "Exchange of hydroxide, oxide or water for L, with a charge of 0, to give Mo(VI) with 2 × L, at a net charge of 0", "Exchange of hydroxide, oxide or water for H₂O₂, to give Mo(VI) with n × peroxide, at a net charge of 0", "Exchange of hydroxide, oxide or water for H₂O₂, to give Mo(VI) with 2 × peroxide, at a net charge of q"], "method": {"solvent": "There are two models of the water, both inside a continuum. The fuller one gives each solute 12 explicit outer waters, beyond any that are bound to its centre. The other has no outer waters. The continuum has no hydrogen bonds, and hydrates small or highly charged ions too weakly, so without outer waters a reaction that neutralises charge is often too favourable by many powers of ten.", "structures": "The learned potential OrbMol-v2, with a cheap continuum and corrections from DFT, searched the number of bound waters, the donors, the protons' places, the shape and the conformation. The lowest forms were then relaxed in B3LYP-D4 by PySCF, in C-PCM water with SMD's radii, with def2-SVP on H to F, def2-TZVP on heavier atoms (less the main groups' f functions), and diffuse functions on N, chalcogens and halogens. They were ranked by their free energy in ωB97M-V, the main method, less 8 kJ/mol for each bound water, which is our estimate of its gain from outer waters. The lowest was given outer waters, as were any close second and any likely form with one or two more bound waters, which may last only among outer ones. The lowest of those was then taken, by that method and the potential's vibrations, or by DFT's own where those were in doubt. It's used in every method. The model with no outer waters uses the form from which that cluster was begun, which needn't be its own lowest. Except under its clusters, a species is described below as it is with no outer waters.", "outer_waters": "The learned potential searched about 250 arrangements of the outer waters on that form, and B3LYP-D4 relaxed the whole of the likeliest cluster in which the solute keeps its protons and ligands. Its vibrations are from one-sided differences of DFT's forces, less the potential's estimate of their anharmonic error. A solute X has the chemical potential of X(H₂O)₁₂, less that of (H₂O)₁₂ at a twelfth of the liquid's concentration. One minimum so stands for the liquid's many arrangements. Bound waters may come off as it relaxes, which leaves more than 12 outer ones, and those further ones are subtracted at water's own chemical potential. The solute's conformation isn't searched again among the waters, so it may keep an inner hydrogen bond that they would really open. A free ligand, or an ion with only water's ligands, usually has the mean of two or three independent searches. Any CCSD(T) value with outer waters is ωB97M-V's, plus what CCSD(T) changes in the reaction without them, in which each proton is for this counted as H₃O⁺ less H₂O. There is none if a species has another form among the waters.", "free_energies": "All methods share the terms for nuclear motion: a rigid rotor with B3LYP-D4's unscaled harmonic vibrations, from differences of its forces, with Grimme's free-rotor entropy for modes under about 100 cm⁻¹. Small imaginary wavenumbers, which waters' nearly free turns often give, count as real. The terms include the spin's multiplicity and the symmetry number, which for a complex and its clusters is that of its donors on the nearest ideal polyhedron, halved if it's chiral and its ligand isn't. A linear complex has the whole molecule's, if that is larger. Other forms, conformers and orbital degeneracy aren't counted. Solutes are at 1 mol/L, and water is the pure liquid.", "stand_ins": "So it searched again, with a closed-shell element standing in for the centre, for the outer waters of [MoO₂(O₂)(H₂O)₂], and for the outer waters of [MoO(O₂)₂(H₂O)₂]. DFT relaxed both results with the real element, and the second was taken if it was clearly lower or a new form.", "energies": "Final energies are single points by PySCF, in the def2-TZVPD basis with density fitting, in SMD's continuum of water at 25 °C, with SMD18's radii for Br and I and at least 2 Å for each metal. Elements past Kr have def2's scalar-relativistic core potentials, and there is no other relativity, no spin–orbit coupling and no counterpoise correction. The second continuum is C-PCM, with 1.2 times the van der Waals radii (1.32 Å for H, and at least 2.4 Å for metals) and no surface tensions. The values in a vacuum are on the same structures. There most ions with two or more negative charges don't bind their last electrons, which only the basis holds in. CCSD(T) is a composite estimate of its basis limit in a vacuum, with ωB97M-V's solvation energy added: Hartree–Fock in quadruple zeta, MP2's correlation extrapolated from triple and quadruple zeta (both by PySCF), and Psi4's DLPNO-CCSD(T) less its local MP2 in triple zeta, with its normal cut-offs, but for a tight one on pairs and looser ones on triples. The bases are jun-cc-pV(n+d)Z for H, B to F and Al to Cl, cc-pwCVnZ for the d block, and aug-cc-pwCVnZ less its highest diffuse shell for the heavier p block, with core potentials from Cu on. The d block's outer cores and the heavier p block's d shells are correlated, and other cores are frozen. On 14 small reactions of ours, the local approximation was 0.014 eV (0.6% of their mean size) from canonical CCSD(T) on average, and at most 0.04 eV (3%), and bound every complex a little too weakly. The local approximation can err more for a metal's oxo ions than for other species. On seven such reactions it was within 0.04 eV of canonical CCSD(T) for four, and off by 1.0, 2.2 and 2.3 powers of ten for the rest, the last being for HMnO₄'s pKa with no outer waters, which it puts at −2.0 against the canonical −4.3 (about 50% off). ", "water": "With outer waters, a water molecule's chemical potential is the step from (H₂O)₁₂ to (H₂O)₁₃, by the means of about 16 searches of each. Without them, it's that of one molecule in the continuum, at 55.34 mol/L.", "properties": "Charges, spins and Wiberg's bond orders are of ωB97M-V's orbitals in SMD, in intrinsic atomic orbitals that are built on the free atoms' Hartree–Fock orbitals. The frontier levels are that calculation's too, where the lowest empty one is often a diffuse state, and the dipole is about the centre of mass.", "tests": "Of 464 species that were searched again with twice the starts, 13 came out over 14 kJ/mol lower with outer waters, which is 2.5 powers of ten in a constant, and 13 as much higher. The largest fall was 25 kJ/mol. Of 925 searches of outer waters on ions that had several, 1 ended over 25 kJ/mol above their middle one, or the lower of two. Such a stray is left out, but wouldn't be noticed in a complex with a ligand, which nearly always has only one. In 189 reactions with no outer waters, ωB97M-V/def2-QZVPPD was 2.9 kJ/mol from the main method on average (4.2% of their free energies' mean size). In 189 reactions with no outer waters, ωB97M-V by Psi4 was 0.9 kJ/mol from the main method on average (1.3% of their free energies' mean size).", "runs": "The runs below include those on rival forms, whose warnings needn't apply to the forms that are used."}, "results": [{"model": "with 12 outer waters", "equation": "[MoO₂(O₂)(H₂O)₂] + H₂O₂ ⇌ [MoO(O₂)₂(H₂O)₂] + H₂O", "known_error": "We found too few measured constants of this sort to check it. As a rough guide, this is the check of our binding constants. Against 553 binding constants that were measured, or follow from measured constants, ωB97M-V's values with 12 outer waters were 2.5 powers of ten off on average (50% of their mean size), with a mean error of +1.8.", "scatter": "Independent searches of one solute's outer waters scatter by about 6 kJ/mol, which here is a standard deviation of about 1.5 in the value.", "log₁₀ K of exchange": {"ωB97M-V": 5.6, "PBE0-D3(BJ)": 4.3, "r²SCAN-D4": 5.9, "CCSD(T)": 6.7}, "agreement": "The 4 methods agree in sign, and span 2.4, or 43% of ωB97M-V's value. They share the structures and the model of the water, whose errors aren't in that spread."}, {"model": "with no outer waters", "equation": "[MoO₂(O₂)(H₂O)₂] + H₂O₂ ⇌ [MoO(O₂)₂(H₂O)₂] + H₂O", "known_error": "We found too few measured constants of this sort to check it. As a rough guide, this is the check of our binding constants. Against 553 binding constants that were measured, or follow from measured constants, ωB97M-V's values with no outer waters were 9.3 powers of ten off on average (185% of their mean size), with a mean error of +9.3.", "log₁₀ K of exchange": {"ωB97M-V": 6.5, "PBE0-D3(BJ)": 5.6, "r²SCAN-D4": 7.6, "LC-ωPBE-D3(BJ)": 6.1, "CCSD(T)": 7.6}, "agreement": "The 5 methods agree in sign, and span 2.0, or 31% of ωB97M-V's value. They share the structures and the model of the water, whose errors aren't in that spread.", "in_another_continuum": {"ωB97M-V in C-PCM": 7.8}}], "free_energy's_parts_kJ_per_mol": {"ωB97M-V energy in a vacuum": -28.1, "ωB97M-V SMD solvation": -15.2, "B3LYP-D4 nuclear motion, with spin and symmetry": 6.0, "total with no outer waters": -37.3, "ωB97M-V change to the model with outer waters": 5.1, "total with 12 outer waters": -32.2}, "species": [{"species": "[MoO₂(O₂)(H₂O)₂]", "spin": "singlet", "coordination_number": 6, "shape": "irregular, and nearest to trigonal prismatic", "opposite_each_other": ["H₂O and H₂O"], "bonds_to_the_centre": [{"donor": "O of O₂", "B3LYP-D4_lengths_Å": [1.95, 1.951], "ωB97M-V_bond_orders": [0.69, 0.69]}, {"donor": "O", "B3LYP-D4_lengths_Å": [1.715, 1.717], "ωB97M-V_bond_orders": [1.62, 1.6]}, {"donor": "H₂O", "B3LYP-D4_lengths_Å": [2.21, 2.213], "ωB97M-V_bond_orders": [0.3, 0.29]}], "ωB97M-V_charges_e": {"Mo": 1.85, "O₂": -0.87, "O, on average": -0.7, "H₂O, on average": 0.21}, "most_positive_proton": {"on": "O", "ωB97M-V_charge_e": 0.446, "B3LYP-D4_bond_length_Å": 0.974}, "ωB97M-V_levels_eV": {"highest filled": -9.849, "lowest empty": 0.186}, "ωB97M-V_dipole_D": 4.83, "ωB97M-V_SMD_solvation_energy_kJ_per_mol": -141.4, "CCSD_T1_diagnostic": 0.0241, "B3LYP-D4_zero_point_energy_kJ_per_mol": 166.3, "symmetry_number": 1.0, "searched": {"relaxations by the learned potential": 264, "constitutions ranked by DFT": 40, "forms that DFT began to relax": 11}, "other_forms": [{"form": "[MoO(O₂)(OH)₂(H₂O)]", "spin": "singlet", "shape": "octahedral", "donors": {"O of O₂": 2, "O": 1, "OH": 2, "H₂O": 1}, "free_energy_above_it_with_no_outer_waters_kJ_per_mol": {"ωB97M-V": 1.2, "PBE0-D3(BJ)": 2.1, "r²SCAN-D4": 0.0, "LC-ωPBE-D3(BJ)": 1.0}}, {"form": "[MoO(O₂)(OH)₂(H₂O)₂]", "spin": "singlet", "shape": "pentagonal bipyramidal", "donors": {"O of O₂": 2, "O": 1, "H₂O": 2, "OH": 2}, "free_energy_above_it_with_no_outer_waters_kJ_per_mol": {"ωB97M-V": 10.6, "PBE0-D3(BJ)": 19.8, "r²SCAN-D4": 9.9, "LC-ωPBE-D3(BJ)": 15.3}}], "forms_compared_with_outer_waters": {"about": "Each is from its own search, and as DFT left it. Their free energies are by ωB97M-V and the learned potential's vibrations, and are unsure by about 10 kJ/mol. ", "forms": [{"form": "[MoO₂(O₂)(H₂O)₂]", "spin": "singlet", "shape": "trigonal prismatic", "donors": {"O of O₂": 2, "O": 2, "H₂O": 2}, "free_energy_kJ_per_mol": 0}, {"form": "[MoO(O₂)(OH)₂(H₂O)₂]", "spin": "singlet", "shape": "pentagonal bipyramidal", "donors": {"O of O₂": 2, "O": 1, "H₂O": 2, "OH": 2}, "free_energy_kJ_per_mol": 25}, {"form": "[MoO(O₂)(OH)₂(H₂O)]", "spin": "singlet", "shape": "octahedral", "donors": {"O of O₂": 2, "O": 1, "OH": 2, "H₂O": 1}, "free_energy_kJ_per_mol": 42}]}, "its_clusters_with_outer_waters": [{"hydrogen_bonds_given_to_the_outer_waters": 4, "hydrogen_bonds_taken_from_them": 3, "ωB97M-V_charge_on_them_e": 0.25, "B3LYP-D4_bonds_to_the_centre_Å": {"O of O₂": [1.943, 1.943], "O": [1.71, 1.753], "H₂O": [2.158, 2.164]}, "ωB97M-V_chemical_potential_less_that_with_no_outer_waters_kJ_per_mol": -16.3}]}, {"species": "H₂O₂", "spin": "singlet", "the_ligands'_movable_protons_are_on": {"O": 2}, "most_positive_proton": {"on": "O", "ωB97M-V_charge_e": 0.427, "B3LYP-D4_bond_length_Å": 0.975}, "ωB97M-V_most_negative_donor's_charge_e": -0.43, "ωB97M-V_levels_eV": {"highest filled": -11.226, "lowest empty": 1.436}, "ωB97M-V_dipole_D": 2.77, "ωB97M-V_SMD_solvation_energy_kJ_per_mol": -37.8, "CCSD_T1_diagnostic": 0.012, "B3LYP-D4_zero_point_energy_kJ_per_mol": 68.7, "symmetry_number": 2, "searched": {"relaxations by the learned potential": 88, "constitutions ranked by DFT": 1, "forms that DFT began to relax": 1}, "its_clusters_with_outer_waters": [{"hydrogen_bonds_given_to_the_outer_waters": 2, "hydrogen_bonds_taken_from_them": 3, "ωB97M-V_charge_on_them_e": 0.06, "ωB97M-V_chemical_potential_less_that_with_no_outer_waters_kJ_per_mol": 17.4}, {"hydrogen_bonds_given_to_the_outer_waters": 2, "hydrogen_bonds_taken_from_them": 3, "ωB97M-V_charge_on_them_e": 0.05, "ωB97M-V_chemical_potential_less_that_with_no_outer_waters_kJ_per_mol": 14.0}, {"hydrogen_bonds_given_to_the_outer_waters": 2, "hydrogen_bonds_taken_from_them": 3, "ωB97M-V_charge_on_them_e": 0.04, "ωB97M-V_chemical_potential_less_that_with_no_outer_waters_kJ_per_mol": 11.1}]}, {"species": "[MoO(O₂)₂(H₂O)₂]", "spin": "singlet", "coordination_number": 7, "shape": "distorted pentagonal bipyramidal", "opposite_each_other": ["H₂O and O", "O of O₂ and O of O₂"], "bonds_to_the_centre": [{"donor": "O of O₂", "B3LYP-D4_lengths_Å": [1.927, 1.928, 1.947, 1.949], "ωB97M-V_bond_orders": [0.75, 0.75, 0.71, 0.71]}, {"donor": "O", "B3LYP-D4_lengths_Å": [1.677], "ωB97M-V_bond_orders": [1.89]}, {"donor": "H₂O", "B3LYP-D4_lengths_Å": [2.167, 2.385], "ωB97M-V_bond_orders": [0.29, 0.17]}], "ωB97M-V_charges_e": {"Mo": 1.83, "O₂, on average": -0.83, "H₂O, on average": 0.17, "O": -0.51}, "most_positive_proton": {"on": "O", "ωB97M-V_charge_e": 0.458, "B3LYP-D4_bond_length_Å": 0.974}, "ωB97M-V_levels_eV": {"highest filled": -9.797, "lowest empty": -0.162}, "ωB97M-V_dipole_D": 12.69, "ωB97M-V_SMD_solvation_energy_kJ_per_mol": -163.7, "CCSD_T1_diagnostic": 0.0239, "B3LYP-D4_zero_point_energy_kJ_per_mol": 170.2, "symmetry_number": 1, "searched": {"relaxations by the learned potential": 528, "constitutions ranked by DFT": 64, "forms that DFT began to relax": 14}, "other_forms": [{"form": "[MoO(O₂)₂(H₂O)]", "spin": "singlet", "shape": "pentagonal pyramidal", "donors": {"O of O₂": 4, "O": 1, "H₂O": 1}, "free_energy_above_it_with_no_outer_waters_kJ_per_mol": {"ωB97M-V": 4.9, "PBE0-D3(BJ)": -2.2, "r²SCAN-D4": 8.5, "LC-ωPBE-D3(BJ)": -1.2}}], "B3LYP-D4_harmonic_wavenumbers_cm⁻¹": "95 134 150 162 188 191 221 240 246 257 303 306 352 388 507 531 551 564 589 661 738 924 942 998 1562 1582 3707 3754 3781 3836", "B3LYP-D4_atoms_Å": "Mo 0.000 0.000 0.000; O 1.823 0.338 0.595; O 1.157 1.536 0.133; O -1.523 1.180 -0.082; O -1.920 -0.160 0.290; O -0.236 0.321 2.351; O 0.203 -0.539 -1.575; O 0.168 -2.031 0.737; H 0.534 0.119 2.906; H -1.000 -0.094 2.783; H 0.841 -2.583 0.299; H 0.289 -2.144 1.697", "its_clusters_with_outer_waters": [{"hydrogen_bonds_given_to_the_outer_waters": 4, "hydrogen_bonds_taken_from_them": 3, "ωB97M-V_charge_on_them_e": 0.24, "B3LYP-D4_bonds_to_the_centre_Å": {"O of O₂": [1.93, 1.935, 1.951, 1.984], "O": [1.68], "H₂O": [2.123, 2.288]}, "ωB97M-V_chemical_potential_less_that_with_no_outer_waters_kJ_per_mol": -6.1}], "the_first_cluster's_B3LYP-D4_atoms_Å": "Mo 0.000 0.000 0.000; O 1.476 0.761 1.086; O 0.688 1.763 0.404; O -1.628 0.813 -0.644; O -1.810 -0.604 -0.406; O -1.029 0.125 2.040; O 0.824 -0.392 -1.411; O 0.450 -1.921 0.784; H -0.476 0.346 2.820; H -1.651 -0.616 2.278; H 1.326 -2.293 0.409; H 0.499 -2.065 1.779; O 0.892 1.149 3.793; H 1.299 1.107 2.904; H 1.291 0.410 4.308; O -2.759 -1.866 2.510; H -2.486 -2.320 3.343; H -2.549 -2.504 1.786; O 0.719 -2.660 3.302; H 1.287 -3.442 3.224; H 1.153 -2.085 3.986; O -1.463 1.433 5.359; H -0.709 1.478 4.738; H -2.267 1.561 4.801; O -1.618 -3.009 4.717; H -1.813 -3.918 4.989; H -0.758 -3.045 4.232; O 3.844 -0.235 -0.042; H 3.079 0.242 0.348; H 4.568 -0.110 0.591; O 1.577 -1.039 5.285; H 2.330 -1.202 5.872; H 0.758 -1.037 5.856; O -1.896 -3.517 0.471; H -1.021 -3.078 0.452; H -1.715 -4.425 0.755; O 2.714 -2.711 -0.161; H 3.167 -3.330 0.433; H 3.231 -1.865 -0.107; O -0.830 -0.993 6.496; H -1.162 -0.150 6.098; H -1.219 -1.710 5.949; O -3.680 1.920 3.792; H -4.156 1.162 3.368; H -4.362 2.415 4.270; O -4.885 -0.191 2.527; H -5.615 -0.588 3.025; H -4.172 -0.878 2.518"}], "run_times": ["a search by a learned potential (OrbMol-v2, with a cheap continuum), with single points by B3LYP-D4 in C-PCM water in PySCF, 4 runs (3 to 18 atoms): 18 to 204 s each on 8 vCPUs (AMD EPYC, Intel Xeon).", "relaxation of the likeliest forms by B3LYP-D4 in C-PCM water, in PySCF, 5 runs (14 to 15 atoms): 82 to 386 s each on 8 vCPUs (AMD EPYC, Intel Xeon).", "a search by a learned potential (OrbMol-v2, with a cheap continuum), with single points and forces by B3LYP-D4 in C-PCM water in PySCF, 3 runs (17 to 18 atoms): 336 to 440 s each on 8 vCPUs (AMD EPYC, Intel Xeon).", "relaxation of the likeliest forms by B3LYP-D4 in C-PCM water, in PySCF, 2 runs (3 to 4 atoms): 17 to 22 s each on 4 vCPUs (AMD EPYC).", "vibrations by B3LYP-D4 in C-PCM water, in PySCF, 5 runs (3 to 11 atoms): 5 to 304 s each on 4 vCPUs (AMD EPYC).", "def2-TZVPD single points in PySCF, in four functionals in SMD water, and in ωB97M-V also in C-PCM and a vacuum, 19 runs (3 to 15 atoms): 11 to 432 s each on 4 vCPUs (AMD EPYC, Intel Xeon).", "vibrations by B3LYP-D4 in C-PCM water, in PySCF, 2 runs (12 to 14 atoms): 132 to 259 s each on 16 vCPUs (AMD EPYC, Intel Xeon).", "a search for forms with more bound waters by a learned potential (OrbMol-v2, with a cheap continuum), with single points by B3LYP-D4 in C-PCM water in PySCF (14 atoms): 49 s on 8 vCPUs (AMD EPYC).", "a search of outer waters by a learned potential (OrbMol-v2, with a cheap continuum), 7 runs (40 to 50 atoms): 629 to 1,201 s each on 32 vCPUs (AMD EPYC).", "relaxation with outer waters by B3LYP-D4 in C-PCM water, in PySCF, 11 runs (40 to 50 atoms): 251 to 1,279 s each on 16 vCPUs (AMD EPYC, Intel Xeon).", "a search of outer waters by a learned potential (OrbMol-v2, with a cheap continuum), with a closed-shell stand-in for the centre, 4 runs (47 to 50 atoms): 748 to 1,126 s each on 32 vCPUs (AMD EPYC, Intel Xeon).", "def2-TZVPD single points in PySCF, in three functionals in SMD water, 4 runs (47 to 50 atoms): 1,173 to 2,250 s each on 16 vCPUs (AMD EPYC, Intel Xeon).", "vibrations with outer waters by B3LYP-D4 in C-PCM water, in PySCF, 7 runs (40 to 48 atoms): 796 to 2,656 s each on 32 vCPUs (AMD EPYC, Intel Xeon).", "def2-TZVPD single points in PySCF, in three functionals in SMD water, 3 runs (40 atoms): 822 to 1,223 s each on 8 vCPUs (AMD EPYC)."]}